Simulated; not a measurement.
{"material": "amorphous Ta₆₀La₂₄Al₁₆ oxide", "family": "optical oxide films and glasses", "design": {"base": "Ta", "second": "La", "second_percent": 24, "third": "Al", "third_percent": 16, "fourth": null, "fourth_percent": 0}, "nominal_atomic_percent": {"Al": 5.16, "La": 7.74, "O": 67.74, "Ta": 19.35}, "method": "The learned potential PET-MAD-S 1.6 cooled 6 melts of about 99 atoms (starting temperature 3900 to 4400 K) at 85 to 97 K/ps, with its pressure corrected to DFT's, to 45% of their starting temperature, and then to 300 K in a few ps. r²SCAN+rVV10 then relaxed each glass's atoms and volume at 0 K. Springs kept the hot anions from pairing. So fast a quench leaves more disorder than a real glass has, and the composition may really crystallise or unmix. VASP then calculated the cells in r²SCAN+rVV10 at one k-point, without spin. A cell counts as relaxed if no force is over 0.15 eV/Å. A learned potential proposes how the ions follow a strain or a field, and directions in which it slides are pinned. That can leave one cell's modulus a fifth too high. The moduli are Voigt's averages, an upper bound. Neighbours are counted within 1.32 times the cation's usual distance to its three nearest anions, and their means are over the cations. The mean bond length averages each kind of bond's median. The formation energy is from the elements' crystals and molecules, whose runs had their own cutoff and k-meshes, with no correction. The electrons' responses are plain r²SCAN's. The spectrum is of independent electrons on a finer mesh, with the empty bands raised by HSE06's shift. Tauc's line is fitted where α is 30,000 to 200,000 per cm, and no gap is given where it ends well below the cells' lowest transitions. The index is at 633 nm, from ε∞ in a finite field, with that spectrum's dispersion.", "check_against_measurements": {"summary": "Against measurements on dense films and bulk glasses of oxides and oxynitrides, this method's mean error, and its root-mean-square error in a change, were: density 1% low and 5% (45 cases); Young's modulus 18% low and 21% (29 cases); index 1% high and 3% (34 cases); dielectric constant κ 3% low and 37% (76 cases); Tauc gap 13% low and 23% (31 cases, and 1 with no value). Over amorphous materials of all sorts, they were 1% high and 2% for 50 bond lengths, and 1% high and 13% for 53 coordination numbers. No formation energy or thermal conductivity was compared.", "properties": {"density": {"bar": "met", "least_change_taken_as_resolved": "12%"}, "Young's modulus": {"bar": "missed, with an error in a change of 21% (23% among films), against a bar of 11% and 64% for predicting no change", "least_change_taken_as_resolved": "26%"}, "refractive index": {"bar": "missed, with an error in a change of 4.1% among films, against a bar of 3.5% and 19% for predicting no change", "least_change_taken_as_resolved": "7%"}, "dielectric constant κ": {"bar": "missed, with an error in a change of 37% (45% among films), against a bar of 15% and 90% for predicting no change", "least_change_taken_as_resolved": "57%"}, "Tauc gap": {"bar": "missed, with an error in a change of 23%, against a bar of 9% and 39% for predicting no change", "least_change_taken_as_resolved": "26%"}, "mean bond length": {"bar": "missed, with an error in a change of 2.7% among films, against a bar of 2% and 22% for predicting no change", "least_change_taken_as_resolved": "4%"}, "mean coordination number": {"bar": "missed, with an error in a change of 13% (15% among films), against a bar of 10% and 69% for predicting no change", "least_change_taken_as_resolved": "17%"}}}, "density_g_per_cm3": {"mean": 7.053, "standard_error": 0.053, "cells": 6}, "youngs_modulus_gpa": {"mean": 95.974, "standard_error": 5.235, "cells": 6}, "refractive_index": {"mean": 2.055, "standard_error": 0.006, "cells": 4}, "static_dielectric_constant": {"mean": 19.517, "standard_error": 0.637, "cells": 4}, "tauc_gap_ev": {"mean": 4.873, "standard_error": 0.09, "cells": 4}, "mean_coordination": {"mean": 6.094, "standard_error": 0.065, "cells": 6}, "mean_bond_length_angstrom": {"mean": 2.125, "standard_error": 0.008, "cells": 6}, "formation_energy_ev_per_atom": {"mean": -3.263, "standard_error": 0.01, "cells": 6}, "reuss_lower_bound_on_youngs_modulus_gpa": 80.927, "neighbours": {"Al": {"O": {"number": 4.419, "median_distance_angstrom": 1.785}}, "La": {"O": {"number": 7.848, "median_distance_angstrom": 2.516}}, "O": {"Al": {"number": 0.34, "median_distance_angstrom": 1.785}, "La": {"number": 0.896, "median_distance_angstrom": 2.516}, "Ta": {"number": 1.667, "median_distance_angstrom": 1.984}}, "Ta": {"O": {"number": 5.843, "median_distance_angstrom": 1.984}}}, "spectrum": {"note": "Near and below the gap it includes the defect states that so fast a quench leaves.", "photon_energy_ev": [3.9, 4.4, 4.9, 5.4, 5.9, 6.4, 6.9, 7.4, 7.9], "epsilon_2": [0.0, 0.002, 0.059, 0.525, 1.901, 3.66, 4.928, 5.147, 4.757]}, "notes_on_the_results": {"remarks": ["HSE06's highest filled and lowest empty levels at Γ, which may be a defect's, lie 4.84, 4.47, 4.81, 4.91 eV apart in the cells. It puts the six levels on each side of the gap 1.10 eV further apart, on average, than r²SCAN does.", "Tauc's line is fitted to the cells' mean r²SCAN spectrum of independent electrons, raised by that much, where α is 30,000 to 200,000 cm⁻¹. α first reaches 10,000 cm⁻¹ at 5.00 eV and 100,000 cm⁻¹ at 5.60 eV.", "The cells' own indices are 2.071, 2.051, 2.055, 2.041, and those cells' mean density is 7.122 g/cm³."]}, "run_times": ["melt and quench on the learned potential PET-MAD-S 1.6 (with VASP's single points, to correct its pressure), 6 runs (99 to 100 atoms): 6,842 to 9,195 s each on 4 vCPUs (AMD EPYC).", "r²SCAN+rVV10 relaxation in VASP, 6 runs (99 to 100 atoms): 665 to 5,105 s each on 16 vCPUs (AMD EPYC).", "r²SCAN response to a field in VASP, 4 runs (99 to 100 atoms): 2,914 to 3,597 s each on 16 vCPUs (AMD EPYC).", "r²SCAN+rVV10 force constants in VASP, 4 runs (99 to 100 atoms): 870 to 1,198 s each on 16 vCPUs (AMD EPYC).", "r²SCAN+rVV10 elastic constants in VASP, 6 runs (99 to 100 atoms): 1,169 to 4,276 s each on 16 vCPUs (AMD EPYC, Intel Xeon).", "HSE06 levels in VASP, 4 runs (99 to 100 atoms): 320 to 437 s each on 16 vCPUs (AMD EPYC, Intel Xeon).", "r²SCAN optical spectrum in VASP, 4 runs (99 to 100 atoms): 879 to 1,413 s each on 16 vCPUs (AMD EPYC)."]}